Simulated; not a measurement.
{"formula": "K", "space_group": "Im-3m", "property": "relaxed structure and ground state", "method": {"name": "revPBE+D3", "program": "dft", "in_general": "The crystal is relaxed with density functional theory in a plane-wave PAW code, using revPBE+D3, with spin. That is revPBE, a GGA functional, with the D3(BJ) correction for dispersion forces. DFT starts from a learned potential's guess (PET-MAD or PET-OMat) where that lies near the starting structure, and from the starting structure too where the guess goes far. A few collinear magnetic orders are tried wherever a moment survives, and the relaxation keeps the starting symmetry unless such an order lowers it. All this is at 0 K, for perfectly ordered crystals, without zero-point energy, spin–orbit coupling or a Hubbard U."}, "structure": {"cell": {"a": 5.213}, "sites": [["K", "2a", 0, 0, 0]], "relaxed_in": "revPBE+D3", "starting_structure": "a measured one from the Crystallography Open Database", "before_relaxation": {"space_group": "Im-3m", "cell": {"a": 5.247}, "sites": [["K", "2a", 0, 0, 0]]}}, "values": {"volume_Å3_per_atom": 70.83, "density_g_per_cm3": 0.92, "formation_energy_eV_per_atom": 0.0, "band_gap_eV": 0.0, "magnetic_order": "none"}, "measured": ["Measured at 78 K: a = 5.247 Å (Barrett, Acta Crystallographica, 1956; COD 9011007). The relaxed volume is 1.9% smaller."], "notes_on_the_results": {"notes": ["Relaxed K: space group Im-3m, 1 atom in the primitive cell, 70.83 Å³ per atom, 0.92 g/cm³", "Neighbours: K has 8 K at 4.51 Å [cube].", "Formation energy: 0.000 eV per atom, from bcc K (space group Im-3m).", "Magnetism: no moments survive from a start with parallel spins. The first, coarse run had moments, which died in the relaxation.", "Band gap (revPBE+D3): none, so it is a metal. The density of states at the Fermi level, averaged over about 0.1 eV, is 0.76 per eV per atom."]}, "run_times": {"this_calculation": ["revPBE+D3 single point (1 atom, 5×5×5 k-mesh, spin-polarised): 4 s on 4 vCPUs (AMD EPYC).", "revPBE+D3 relaxation, 3 runs (1 atom): from 3 s (15×15×15 k-mesh, 2 steps) to 5 s (11×11×11 k-mesh, spin-polarised, 5 steps) on 4 vCPUs (AMD EPYC), summing to 12 s.", "revPBE+D3 single point with band energies (1 atom, 9×9×9 k-mesh, bands at 132 k-points): 3 s on 4 vCPUs (AMD EPYC).", "s-dftd3, D3 dispersion energies at several volumes (1 atom): 1 s on 4 vCPUs (Intel Xeon).", "Together these used 80 vCPU-seconds."]}}